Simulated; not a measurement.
{"formula": "Rb2Co(H2P2O7)2·2H2O", "space_group": "P-1", "property": "phonon spectrum", "method": {"name": "harmonic phonons by finite displacements in r²SCAN+U", "program": "The DFT code for the forces and phonopy 4.13 for the interpolation, with our own scripts for the force constants and sums", "known_error": "In our tests of r²SCAN on magnetic insulators, mostly with a U, the highest optical frequency at Γ, without any longitudinal shift, was typically 1% from the measured one and at worst 35% (17 crystals), and the entropy, which lacks the spins' part, up to 22% too low (4)."}, "notes": ["The force constants are from frozen waves at 8 distinct wavevectors, on a superlattice that is at least 13 Å across.", "The LO–TO splitting is from Born charges and ε∞ found by perturbation theory with PBEsol+U, on the crystal as relaxed in PBEsol+U, with a U of 3.32 eV on Co, so the longitudinal modes and the highest frequency are less sure than the rest.", "The optical frequencies at Γ are without the shift of the longitudinal modes.", "The sums over the modes are given whether or not the crystal survives to each temperature, and leave out anharmonicity, thermal expansion and the spins' part.", "An instability between the calculated wavevectors could be missed, as could a weak one to a uniform strain.", "The Debye temperature is that of a Debye spectrum with the same mean frequency, and can lie far from the usual one, which rests on the sound waves.", "The dispersion's lines are in the reciprocal axes of the conventional cell, and run from Γ up to the wave that doubles the primitive cell. A point with * is interpolated, which is least sure for the lowest branches, and can make a real mode imaginary. At ζ = 0 the longitudinal modes have their shift for that direction. Only the lowest and the highest modes are listed, and … stands for the rest.", "Wavevectors q are in the reciprocal axes of the conventional cell.", "The remaining notes are on the crystal's structure and ground state.", "In our tests on oxides, the gap in r²SCAN with a U missed measured ones by 0.5 eV on average, and was about as often too wide as too narrow.", "r²SCAN+U can choose the wrong magnetic order, or give one to a crystal that really has none."], "caution": "The crystal's structure or ground state is in some doubt; see the notes after the results.", "structure": {"cell": {"a": 6.935, "b": 7.41, "c": 7.742, "alpha": 81.1, "beta": 70.73, "gamma": 85.08}, "sites": [["Rb", "2i", 0.4013, 0.7753, 0.2074], ["Co", "1a", 0, 0, 0], ["H", "2i", 0.1217, 0.1856, 0.6477], ["H", "2i", 0.1156, 0.3202, 0.7901], ["H", "2i", 0.2363, 0.4622, 0.041], ["H", "2i", 0.4251, 0.2351, 0.4181], ["P", "2i", 0.1561, 0.2321, 0.2587], ["P", "2i", 0.2602, 0.6932, 0.745], ["O", "2i", 0.0562, 0.2104, 0.7753], ["O", "2i", 0.0856, 0.7339, 0.6463], ["O", "2i", 0.1918, 0.113, 0.1098], ["O", "2i", 0.2356, 0.158, 0.4151], ["O", "2i", 0.2357, 0.4996, 0.8431], ["O", "2i", 0.2465, 0.4247, 0.1709], ["O", "2i", 0.2519, 0.8376, 0.8637], ["O", "2i", 0.4526, 0.707, 0.5687]], "relaxed_in": "r²SCAN+U (U = 2.3 eV on Co)", "starting_structure": "a calculated one from the Materials Project"}, "values": {"has_imaginary_modes": false, "highest_frequency_cm-1": 3484, "optical_frequencies_at_gamma_cm-1": [48, 57, 58, 60, 65, 74, 80, 93, 96, 100, 107, 112, 127, 130, 141, 151, 151, 163, 169, 178, 183, 196, 212, 232, 236, 243, 258, 264, 298, 312, 314, 332, 348, 366, 377, 380, 410, 411, 453, 456, 468, 473, 506, 508, 528, 534, 547, 563, 580, 582, 677, 681, 716, 724, 755, 768, 809, 824, 898, 906, 912, 926, 943, 958, 965, 966, 981, 989, 1067, 1082, 1094, 1105, 1163, 1165, 1183, 1208, 1296, 1300, 1356, 1356, 1666, 1668, 2572, 2620, 2641, 2655, 3405, 3405, 3444, 3445], "highest_longitudinal_frequency_at_gamma_cm-1": 3484, "frequencies_at_zone_boundary_cm-1": {"q = (0, 0, 1/2)": [25, 27, 51, 59, 60, 62, 69, 75, 82, 90, 92, 96, 100, 103, 120, 122, 126, 141, 142, 152, 159, 178, 181, 185, 191, 208, 232, 244, 252, 255, 265, 303, 314, 321, 330, 332, 362, 381, 388, 410, 413, 452, 458, 466, 486, 503, 506, 533, 536, 543, 562, 581, 582, 676, 686, 716, 733, 753, 768, 812, 821, 894, 912, 912, 928, 949, 956, 965, 968, 982, 986, 1070, 1087, 1097, 1107, 1165, 1167, 1202, 1222, 1296, 1315, 1357, 1358, 1668, 1668, 2571, 2624, 2655, 2697, 3407, 3417, 3443, 3461], "q = (1/2, 0, 0)": [33, 42, 48, 54, 60, 61, 73, 79, 82, 83, 92, 101, 102, 109, 111, 116, 136, 148, 158, 159, 168, 169, 176, 185, 200, 216, 236, 240, 250, 254, 277, 300, 310, 315, 318, 350, 361, 364, 376, 428, 432, 448, 458, 472, 491, 505, 506, 534, 535, 552, 566, 577, 582, 677, 682, 720, 724, 762, 771, 809, 824, 895, 917, 922, 945, 961, 961, 975, 976, 988, 1019, 1048, 1081, 1104, 1124, 1162, 1164, 1191, 1196, 1297, 1304, 1356, 1359, 1667, 1669, 2573, 2619, 2688, 2704, 3405, 3408, 3444, 3445], "q = (0, 1/2, 0)": [37, 38, 42, 48, 56, 68, 70, 77, 83, 84, 87, 90, 99, 105, 112, 115, 129, 144, 154, 160, 166, 171, 183, 183, 196, 219, 228, 232, 239, 255, 272, 298, 311, 328, 328, 342, 371, 372, 389, 406, 409, 455, 457, 469, 474, 505, 509, 534, 540, 553, 559, 580, 582, 679, 684, 716, 725, 753, 771, 811, 823, 894, 908, 914, 929, 946, 959, 965, 969, 985, 988, 1068, 1092, 1099, 1113, 1171, 1183, 1196, 1212, 1296, 1300, 1358, 1366, 1667, 1669, 2574, 2617, 2652, 2663, 3405, 3409, 3446, 3462], "q = (1/2, 0, 1/2)": [39, 48, 55, 62, 63, 71, 73, 79, 81, 89, 91, 93, 104, 109, 113, 124, 130, 147, 148, 162, 164, 176, 178, 196, 199, 211, 230, 235, 246, 276, 276, 304, 308, 316, 319, 328, 358, 361, 382, 429, 435, 448, 456, 476, 488, 503, 507, 536, 538, 545, 565, 576, 584, 674, 687, 721, 727, 756, 771, 812, 822, 897, 914, 926, 943, 961, 961, 967, 972, 987, 998, 1050, 1082, 1106, 1124, 1164, 1171, 1184, 1220, 1296, 1302, 1358, 1359, 1667, 1668, 2572, 2621, 2664, 2730, 3405, 3413, 3447, 3450], "q = (1/2, 1/2, 0)": [48, 51, 56, 58, 60, 66, 66, 77, 80, 86, 96, 99, 100, 111, 113, 130, 133, 149, 158, 162, 166, 170, 182, 183, 206, 220, 221, 223, 253, 256, 286, 296, 310, 316, 320, 346, 353, 370, 379, 428, 430, 446, 459, 474, 487, 504, 510, 530, 543, 551, 564, 571, 580, 678, 682, 719, 727, 753, 773, 812, 820, 894, 910, 929, 942, 963, 966, 968, 974, 987, 996, 1048, 1085, 1114, 1123, 1172, 1176, 1188, 1194, 1296, 1303, 1358, 1363, 1667, 1669, 2577, 2619, 2642, 2724, 3404, 3410, 3446, 3453], "q = (0, 1/2, 1/2)": [48, 50, 52, 54, 64, 66, 68, 75, 81, 86, 93, 96, 100, 109, 110, 123, 127, 134, 141, 158, 161, 184, 188, 190, 202, 212, 224, 230, 250, 256, 268, 298, 311, 322, 328, 336, 372, 377, 381, 408, 410, 455, 456, 467, 475, 503, 508, 530, 542, 549, 558, 580, 582, 680, 685, 716, 729, 754, 769, 810, 821, 899, 902, 913, 928, 944, 961, 965, 968, 981, 989, 1064, 1077, 1100, 1121, 1156, 1174, 1194, 1227, 1299, 1303, 1357, 1373, 1668, 1669, 2569, 2627, 2653, 2667, 3404, 3422, 3443, 3461], "q = (1/2, 1/2, 1/2)": [51, 55, 56, 61, 66, 67, 76, 82, 83, 85, 85, 97, 105, 107, 112, 125, 130, 142, 161, 161, 164, 183, 186, 189, 206, 213, 222, 236, 243, 267, 288, 296, 313, 317, 319, 332, 349, 369, 379, 430, 430, 446, 461, 475, 488, 500, 505, 526, 546, 549, 564, 572, 581, 680, 683, 719, 730, 755, 771, 809, 821, 894, 920, 922, 940, 960, 962, 963, 975, 987, 993, 1043, 1090, 1095, 1136, 1162, 1167, 1190, 1216, 1296, 1301, 1360, 1366, 1668, 1668, 2568, 2625, 2680, 2691, 3405, 3416, 3446, 3456]}, "dispersion_cm-1": {"(ζ, 0, 0)": {"ζ = 0": [0, 0, 0, 48, 57, 60, 62, 66, 74, 80, 93, 100, 102, 107, 112, 127, 131, "…", 2722, 3405, 3410, 3444, 3446], "ζ = 1/4*": [21, 23, 47, 53, 59, 63, 68, 75, 76, 81, 89, 98, 106, 108, 111, "…", 2715, 3405, 3409, 3444, 3445], "ζ = 1/2": [33, 42, 48, 54, 60, 61, 73, 79, 82, 83, 91, 101, 102, 109, 111, "…", 2704, 3405, 3408, 3444, 3445]}, "(0, ζ, 0)": {"ζ = 0": [0, 0, 0, 48, 57, 60, 60, 68, 74, 80, 93, 98, 101, 107, 112, 127, 131, "…", 2663, 3405, 3409, 3444, 3466], "ζ = 1/4*": [20, 23, 38, 54, 54, 60, 66, 68, 79, 86, 89, 98, 101, 106, 111, "…", 2662, 3405, 3409, 3445, 3464], "ζ = 1/2": [37, 38, 43, 48, 56, 68, 70, 77, 83, 84, 87, 90, 99, 105, 112, "…", 2663, 3405, 3409, 3446, 3462]}, "(0, 0, ζ)": {"ζ = 0": [0, 0, 0, 48, 57, 58, 60, 67, 74, 82, 93, 96, 105, 107, 112, 127, 131, "…", 2711, 3405, 3419, 3444, 3465], "ζ = 1/4*": [18, 20, 46, 51, 56, 60, 65, 73, 74, 82, 93, 95, 105, 108, 109, "…", 2704, 3406, 3418, 3444, 3463], "ζ = 1/2": [25, 27, 51, 59, 60, 62, 69, 75, 82, 90, 92, 96, 100, 103, 120, "…", 2697, 3407, 3417, 3443, 3461]}}, "density_of_states": {"bin_width_cm-1": 200, "percent_of_modes": [26, 15, 15, 6, 13, 8, 5, 0, 2, 0, 0, 0, 1, 3, 0, 0, 0, 4]}, "mean_frequency_cm-1": 768, "mean_frequency_by_element_cm-1": {"Rb": 70, "Co": 201, "H": 1629, "P": 633, "O": 495}, "debye_temperature_of_the_mean_frequency_K": 1474, "widest_gap_cm-1": 899, "branch_groups": [{"branches": 31, "range_cm-1": [0, 288], "kinetic_energy_percent": {"O": 59, "Rb": 19, "P": 11}}, {"branches": 8, "range_cm-1": [296, 389], "kinetic_energy_percent": {"O": 85}}, {"branches": 2, "range_cm-1": [406, 435], "kinetic_energy_percent": {"O": 89}}, {"branches": 12, "range_cm-1": [446, 587], "kinetic_energy_percent": {"O": 75, "P": 21}}, {"branches": 2, "range_cm-1": [674, 687], "kinetic_energy_percent": {"H": 93}}, {"branches": 2, "range_cm-1": [715, 734], "kinetic_energy_percent": {"O": 39, "P": 33, "H": 28}}, {"branches": 2, "range_cm-1": [752, 774], "kinetic_energy_percent": {"H": 69, "O": 22}}, {"branches": 1, "range_cm-1": [809, 812], "kinetic_energy_percent": {"H": 94}}, {"branches": 1, "range_cm-1": [820, 825], "kinetic_energy_percent": {"H": 93}}, {"branches": 10, "range_cm-1": [892, 1022], "kinetic_energy_percent": {"O": 49, "H": 38, "P": 13}}, {"branches": 1, "range_cm-1": [1043, 1070], "kinetic_energy_percent": {"O": 65, "P": 32}}, {"branches": 3, "range_cm-1": [1077, 1136], "kinetic_energy_percent": {"O": 64, "P": 34}}, {"branches": 4, "range_cm-1": [1156, 1229], "kinetic_energy_percent": {"O": 54, "P": 41}}, {"branches": 2, "range_cm-1": [1296, 1315], "kinetic_energy_percent": {"H": 92}}, {"branches": 2, "range_cm-1": [1356, 1373], "kinetic_energy_percent": {"H": 88}}, {"branches": 2, "range_cm-1": [1666, 1669], "kinetic_energy_percent": {"H": 94}}, {"branches": 1, "range_cm-1": [2568, 2577], "kinetic_energy_percent": {"H": 92}}, {"branches": 3, "range_cm-1": [2617, 2748], "kinetic_energy_percent": {"H": 92}}, {"branches": 2, "range_cm-1": [3403, 3429], "kinetic_energy_percent": {"H": 96}}, {"branches": 2, "range_cm-1": [3441, 3484], "kinetic_energy_percent": {"H": 92}}], "zero_point_energy_meV_per_atom": 142.9, "vibrational_free_energy_meV_per_atom": {"50 K": 143, "100 K": 141, "200 K": 132, "298 K": 118, "600 K": 47, "1000 K": -91}, "vibrational_entropy_J_per_K_mol_atoms": {"50 K": 2.1, "100 K": 5.5, "200 K": 11.4, "298 K": 16.3, "600 K": 27.8, "1000 K": 38.2}, "isochoric_heat_capacity_J_per_K_mol_atoms": {"50 K": 3.4, "100 K": 6.6, "200 K": 10.8, "298 K": 13.8, "600 K": 18.9, "1000 K": 21.6}, "isochoric_specific_heat_at_298_K_J_per_g_K": 0.692, "mean_on_site_force_constant_N_per_m": {"Rb": 30, "Co": 183, "H": 219, "P": 1043, "O": 413}, "rms_displacement_along_one_axis_at_298_K_Å": {"Rb": 0.161, "Co": 0.112, "H": 0.177, "P": 0.113, "O": 0.143}, "rms_displacement_along_one_axis_at_0_K_Å": {"Rb": 0.057, "Co": 0.046, "H": 0.131, "P": 0.047, "O": 0.068}, "rms_displacement_by_axis_at_298_K_Å": {"Rb": {"a": 0.162, "b": 0.165, "c": 0.151}, "Co": {"a": 0.112, "b": 0.111, "c": 0.106}, "H": {"a": 0.183, "b": 0.177, "c": 0.168}, "P": {"a": 0.106, "b": 0.12, "c": 0.107}, "O": {"a": 0.14, "b": 0.15, "c": 0.132}}}, "ground_state": {"method": "r²SCAN+U", "program": "dft", "energy_above_hull_meV_per_atom": 0, "magnetic_order": "ferromagnetic", "kind_of_order_is_decided_in_this_method": false}, "notes_on_the_results": {"notes": ["The zone's boundary is listed only where a wave doubles the cell. The softest mode there has 39% of its kinetic energy on O, 33% on Rb and 18% on P. O moves furthest.", "The forces are those of its calculated ferromagnetic order at 0 K.", "The remaining notes are on the crystal's structure and ground state.", "The magnetic order is undecided, since the lowest states are too close to rank with confidence."]}, "run_times": {"this_property": ["r²SCAN+U single point, 438 runs (spin-polarised): from 23 s (31 atoms, 48 k-points) to 2.6 min (62 atoms, 24 k-points) on 16 vCPUs, summing to 9.3 h.", "PBEsol+U single point, 3 runs (31 atoms, spin-polarised): from 15 s (36 k-points) to 30 s (120 k-points) on 16 vCPUs (AMD EPYC), summing to 61 s.", "PBEsol+U search for the lowest filling of the orbitals (31 atoms, 8 k-points, spin-polarised, light settings): 58 s on 4 vCPUs (AMD EPYC).", "PBEsol+U relaxation (31 atoms, 36 k-points, spin-polarised, 12 steps): 41 s on 16 vCPUs (AMD EPYC).", "PBEsol+U single point with band energies, 2 runs (31 atoms, 120 k-points, spin-polarised): 33 s (bands at 47 k-points) and 41 s (bands at 126 k-points) on 16 vCPUs (AMD EPYC).", "PBEsol+U DFPT permittivity and Born charges with their ground state (31 atoms, 36 k-points, further k-points of its own for the field's response, spin-polarised): 2.8 min on 16 vCPUs (AMD EPYC).", "phonopy, phonon spectrum and thermal properties from given force constants (31 atoms): 47 s on 4 vCPUs (Intel Xeon).", "phonopy, phonon density of states from given force constants (31 atoms): 15 s on 4 vCPUs (Intel Xeon).", "phonopy, phonon dispersion from given force constants (31 atoms): 2 s on 4 vCPUs (Intel Xeon).", "Together these used 151 vCPU-hours."]}}